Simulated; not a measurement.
{"formula": "MgAl2Se4", "space_group": "P-42m", "property": "band gap", "method": {"name": "HSE06, without phonons or spin–orbit coupling, but for the values that name the coupling", "program": "dft", "known_error": "In our tests on 150 semiconductors to which it gave 1 to 4 eV, HSE06 missed the measured gap by 0.3 eV on average, and was up to about 1 eV too narrow in ionic ones."}, "caution": "The crystal's structure or ground state is in some doubt; see the notes after the results.", "structure": {"cell": {"a": 5.445, "c": 5.884}, "sites": [["Mg", "1a", 0, 0, 0], ["Al", "2f", 0.5, 0, 0.5], ["Se", "4n", 0.2681, 0.2681, 0.2553]], "relaxed_in": "r²SCAN+rVV10", "starting_structure": "a calculated one from the Alexandria database"}, "values": {"band_gap_eV": 3.13, "gap_type": "indirect", "valence_top_at": "A", "conduction_bottom_at": "Γ", "least_direct_gap_eV": 3.25, "least_direct_gap_at": "Γ", "band_gap_with_spin_orbit_eV": 3.1}, "ground_state": {"method": "r²SCAN+rVV10", "program": "dft", "energy_above_hull_meV_per_atom": 18, "band_gap_eV": 2.7, "magnetic_order": "none"}, "notes_on_the_results": {"notes": ["The gap with spin–orbit coupling is HSE06's, less the 0.03 eV that the coupling takes from the gap in r²SCAN on this structure.", "The remaining notes are on the crystal's structure and ground state.", "The crystal lies 18 meV per atom above another structure of this formula, one built by analogy with a form of ZnAl₂Se₄, in space group I-4."]}, "run_times": {"this_property": ["HSE06 single point with band energies (7 atoms, 54 k-points, bands at 3 k-points): 13 s on 16 vCPUs (AMD EPYC).", "r²SCAN single point, 2 runs (7 atoms): 6 s (54 k-points) and 9 s (250 k-points) on 4 vCPUs (AMD EPYC).", "r²SCAN single point with band energies, 2 runs (7 atoms, 54 k-points): 7 s (bands at 6 k-points) and 9 s (bands at 42 k-points) on 4 vCPUs (AMD EPYC).", "r²SCAN+SOC single point with band energies (7 atoms, 54 k-points, with a search for the band edges over many further k-points): 17 s on 16 vCPUs (AMD EPYC).", "Together these used 10 vCPU-minutes.", "Of these, the runs added for a study of the band edges with spin–orbit coupling (methods run: r²SCAN, r²SCAN+SOC) used 6.6 vCPU-minutes.", "A calculation may also rest on runs that weren't added for it."]}}